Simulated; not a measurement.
{"formula": "Bi3Te4", "space_group": "R-3m", "property": "surface energy and work function", "of": {"face": "(1 0 -1 1)", "termination": "Bi, with Te at 0.55 Å, Te at 1.16 Å, Bi at 1.69 Å and Te at 2.22 Å beneath it as cut"}, "method": {"name": "r²SCAN+rVV10 on a slab", "program": "dft", "known_error": "In our r²SCAN tests, work functions were 0.2 eV too low on average and up to 0.7 (37 faces of 16 crystals), and five elements' mean surface energies within 21% of measurement; compounds' are untested."}, "notes": ["The surface stress is rough: in our test on one face of a metal, it went from 0.8 to 1.9 N/m with the mesh and the thickness.", "Layers, chains or molecules can stay where the learned potential left them, with forces under the limit, so the outer atoms' moves are unsure.", "The cut breaks 13.1 Bi–Te (3.07 to 3.32 Å) bonds per nm², for the two new faces together.", "The slab is bare and stoichiometric. A learned potential (PET-OMat) chose its cut and starting positions, from which r²SCAN+rVV10 relaxed it. A reconstruction may have been missed, and no other thickness was tried.", "The values leave out spin–orbit coupling."], "values": {"surface_energy_J_per_m2": 0.4, "work_function_eV": 4.19, "tensile_surface_stress_averaged_over_directions_N_per_m": 0.6, "outer_atoms_move_out_from_slab_middle_A": {"Bi": -0.33}}, "structure": {"cell": {"a": 4.591, "c": 39.666}, "sites": [["Bi", "3a", 0, 0, 0], ["Bi", "6c", 0, 0, 0.4276], ["Te", "6c", 0, 0, 0.1332], ["Te", "6c", 0, 0, 0.2895]], "relaxed_in": "r²SCAN+rVV10", "starting_structure": "a calculated one from the Alexandria database", "slab": {"atoms": 28, "thickness_A": 15.8, "surface_cell": {"a": 4.59, "b": 13.49, "gamma": 99.8}}}, "ground_state": {"method": "r²SCAN+rVV10", "program": "dft", "energy_above_hull_meV_per_atom": 68, "magnetic_order": "none"}, "notes_on_the_results": {"notes": ["Another cut of this face gives 0.42 J/m²."]}, "run_times": {"this_property": ["The learned potential PET-OMat, first guess at the structure, which DFT may not use (7 atoms): 11 s on 4 vCPUs (AMD EPYC).", "The learned potential PET-OMat, screening and relaxations of candidate slabs, 3 runs (at most 112 atoms): from 51 s (1 face) to 3.8 min (15 faces) on 16 vCPUs (AMD EPYC), summing to 5.7 min.", "r²SCAN+rVV10 relaxation in a fixed cell (7 atoms, 64 k-points, cell with vacuum, 4 steps): 9 s on 4 vCPUs (AMD EPYC 9R45).", "r²SCAN+rVV10 relaxation in a fixed cell, 3 runs (28 atoms, 24 k-points, cell with vacuum): from 64 s (7 steps) to 2.6 min (9 steps) on 16 vCPUs (Intel Xeon), summing to 5.8 min.", "r²SCAN+rVV10 single point, 4 runs: from 11 s (7 atoms, 144 k-points, cell with vacuum) to 4.3 min (28 atoms, 60 k-points, cell with vacuum) on 4 vCPUs (Intel Xeon), summing to 8.4 min.", "r²SCAN+rVV10 single point, 3 runs: from 48 s to 84 s (both of those: 28 atoms, 60 k-points, cell with vacuum) on 16 vCPUs (Intel Xeon), summing to 3.0 min.", "Together these used 4.5 vCPU-hours.", "These runs were for 4 cuts of its faces together."]}}